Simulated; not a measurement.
{"formula": "Sr3ZnNb2O9", "space_group": "P-3m1", "property": "Raman spectrum", "method": {"name": "harmonic modes at Γ, from force constants, Born charges and Raman tensors by perturbation theory in r²SCAN, with Placzek's formula for a powder's areas at 532 nm and 300 K, off resonance", "program": "The DFT code, with our own scripts for the modes, their symmetries and their areas", "known_error": "In our tests on 40 insulators, half of 110 measured Raman lines were met within 1.4%, and nine in ten within 7%; none of those crystals had an imaginary mode at Γ."}, "notes": ["Strongest means of largest area. Widths aren't calculated, and a narrow line may stand taller.", "Only a few kinds of bond are examined in naming a mode's motion, so it may also stretch others.", "The remaining notes are on the crystal's structure and ground state.", "In a wide-gap oxide of Ti, V, Nb, Ta, Mo or W, the gap in r²SCAN is typically 0 to 15% below the measured edge of absorption, by our tests."], "caution": "Some of these results are doubtful; see the notes after them.", "structure": {"cell": {"a": 5.671, "c": 6.971}, "sites": [["Sr", "1a", 0, 0, 0], ["Sr", "2d", "1/3", "2/3", 0.3349], ["Zn", "1b", 0, 0, 0.5], ["Nb", "2d", "1/3", "2/3", 0.8208], ["O", "3e", 0.5, 0, 0], ["O", "6i", 0.1697, 0.8303, 0.6733]], "relaxed_in": "r²SCAN", "starting_structure": "a calculated one from the Materials Project"}, "values": {"lines_allowed_by_symmetry": 9, "strongest_line_cm-1": null, "strongest_line_percent_of_area": null, "strongest_line_efficiency_1e-9_per_cm_per_sr": null, "total_efficiency_1e-9_per_cm_per_sr": null, "lines": [{"frequency_cm-1": 58, "symmetry": "Eg", "area_percent_of_strongest": null, "kinetic_energy_and_motion": "O 86%"}, {"frequency_cm-1": 90, "symmetry": "Eg", "area_percent_of_strongest": null, "kinetic_energy_and_motion": "Sr 95%"}, {"frequency_cm-1": 95, "symmetry": "A1g", "area_percent_of_strongest": null, "kinetic_energy_and_motion": "Sr 94%"}, {"frequency_cm-1": 277, "symmetry": "A1g", "area_percent_of_strongest": null, "kinetic_energy_and_motion": "Nb 70%, O 27%"}, {"frequency_cm-1": 285, "symmetry": "Eg", "area_percent_of_strongest": null, "kinetic_energy_and_motion": "Nb 62%, O 37%"}, {"frequency_cm-1": 373, "symmetry": "Eg", "area_percent_of_strongest": null, "kinetic_energy_and_motion": "O 83%"}, {"frequency_cm-1": 425, "symmetry": "A1g", "area_percent_of_strongest": null, "kinetic_energy_and_motion": "O 78%, Nb 19%"}, {"frequency_cm-1": 597, "symmetry": "Eg", "area_percent_of_strongest": null, "kinetic_energy_and_motion": "O 90%; stretches Nb–O"}, {"frequency_cm-1": 847, "symmetry": "A1g", "area_percent_of_strongest": null, "kinetic_energy_and_motion": "O 95%; stretches Nb–O"}], "optical_modes_by_where_symmetry_allows_them": {"Raman": "4A1g + 5Eg", "infrared": "7A2u + 9Eu", "neither Raman nor infrared": "2A1u + A2g"}, "mean_electronic_permittivity": 4.47}, "ground_state": {"method": "r²SCAN", "program": "dft", "energy_above_hull_meV_per_atom": 0, "magnetic_order": "none"}, "notes_on_the_results": {"notes": ["By the unsettled areas, the line of largest area, at 847 cm⁻¹ and of symmetry A1g, has an efficiency of 388 × 10⁻⁹ per cm and steradian, and 50% of the area of all the lines. Together, they have 782 × 10⁻⁹ per cm and steradian.", "No strongest line or area counts as a value, since the structure is unstable as calculated.", "In the vibration at 847 cm⁻¹, with the largest move of an atom taken as 0.1 Å, the first-order changes of length include −0.01 to +0.11 Å for Nb–O (1.91 to 2.06 Å long, and changing most at 1.91) and −0.10 Å for Zn–O (2.06 Å long).", "For the three strongest lines by the unsettled areas, the sites with at least 15% of the kinetic energy are: O2 (95%) in the A1g line at 847 cm⁻¹; Sr2 (94%) in the A1g line at 95 cm⁻¹; Sr2 (95%) in the Eg line at 90 cm⁻¹. An element's sites are numbered in the structure's order.", "An imaginary frequency means that in r²SCAN the crystal would distort along that vibration. Moving the atoms along the vibration at 74i cm⁻¹ would lower the space group to P321.", "An imaginary mode, A1u at 74i cm⁻¹, isn't Raman-active, and so isn't among the lines.", "Its harmonic spectrum, by frozen waves, has a mode of 143i cm⁻¹ at A, so the crystal may distort at 0 K, and all of this is for the undistorted structure."]}, "run_times": {"this_property": ["r²SCAN DFPT Γ-point phonons, permittivity and Born charges with their ground state (15 atoms, 4×4×4 k-mesh, further k-points of its own for the field's response): 36 s on 16 vCPUs (Intel Xeon).", "r²SCAN DFPT Raman tensors and χ⁽²⁾ with their ground state (15 atoms, 3×3×3 k-mesh, 48-point k-mesh for the density and further k-points of its own for the field's response): 35 s on 16 vCPUs (AMD EPYC).", "Together these used 19 vCPU-minutes."]}}